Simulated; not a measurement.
{"formula": "MgSiO3", "space_group": "Pnma", "property": "point defect", "of": {"defect": "interstitial H"}, "method": {"name": "HSE06 supercell at one k-point, with the atoms held where r²SCAN left them after a search in PBEsol, and corrected for its size", "program": "VASP 6.6.1, with our DFT code for the band gap and the permittivities, and pydefect 0.10.1 for the correction", "known_error": "Hydrogen's levels were 0.09 eV from measured ones on average in eight semiconductors, though in wide gaps it came out deep where a shallow state is also seen."}, "notes": ["Charges from +1 to −1 were calculated, in a supercell of 80 atoms whose images lie 9.5 Å apart. There, at one mean-value k-point, away from Γ, VASP relaxed twelve defect structures with PBEsol, and then, with r²SCAN, the best at each charge that the defect held. A relaxation stops, often at its first step in the second functional, once it is predicted to gain under 4 meV more in the first or 8 meV in the second, and that gain is counted. One that runs out of steps may have up to 50 meV left. The size correction (after Kumagai and Oba) uses a static permittivity of 13 to 24 by axis.", "Only its likeliest places were calculated, so a lower one may have been missed. Only the nearest neighbours are listed, so longer bonds may be left out.", "The remaining notes are on the crystal's structure and ground state.", "The measured crystal that matches it was made under high pressure, and may be only metastable at normal pressure.", "A real form can lie above another if it is made at high pressure or temperature. DFT can also misrank two forms, as r²SCAN puts rutile above anatase, and hcp Co above bcc.", "The gap in r²SCAN is typically 20 to 30% too narrow, by our tests."], "caution": "Some of these results are doubtful; see the notes after them.", "values": {"host_band_gap_eV": 7.93, "stable_charges": [1, -1], "transition_levels": [{"charges": "+1/-1", "above_valence_band_eV": 6.0, "below_conduction_band_eV": 1.94}]}, "structure": {"cell": {"a": 4.933, "b": 6.899, "c": 4.774}, "sites": [["Mg", "4c", 0.0576, 0.25, 0.4849], ["Si", "4a", 0, 0, 0], ["O", "4c", 0.466, 0.25, 0.6034], ["O", "8d", 0.2015, 0.5534, 0.6965]], "relaxed_in": "r²SCAN", "starting_structure": "a measured one from the Crystallography Open Database"}, "ground_state": {"method": "r²SCAN", "program": "our DFT code", "energy_above_hull_meV_per_atom": 201, "magnetic_order": "none"}, "notes_on_the_results": {"notes": ["VASP then ran HSE06 on three of the defect's structures and on the perfect cell, with the atoms held. Those are the states that were stable in r²SCAN or might become so, and the hybrid hasn't tested any other charge. The valence-band top is the perfect cell's highest level, moved by r²SCAN's step from its k-point to the true top, and the gap of 7.9 eV is HSE06's by our DFT code.", "As the Fermi level rises through the gap, the defect's charge goes from +1 to −1. (+1/−1) lies 6.00 eV above the valence-band top and 1.94 eV below the conduction-band bottom. It takes more than one electron at once (negative U), and there the charge 0 lies 0.94 eV higher.", "Counting from the valence-band top, the study from r²SCAN's energies, in the same gap, has (+1/−1) at 6.03 eV.", "At a charge of +1, it has 1 O at 1.07 Å. At a charge of −1, it has 1 Si at 1.51 Å and 1 Mg at 1.62 Å.", "HSE06 often makes so wide a gap too narrow, by a few tenths of an eV or, in the widest, by over 2 eV, so levels may lie further from one edge or both than is given, and one just inside the true gap may be missed.", "The remaining notes are on the crystal's structure and ground state.", "The crystal lies 201 meV per atom above another structure of this formula, a measured one (COD 1548551) in space group P2_1/c."]}, "run_times": {"this_property": ["Our DFT code, r²SCAN single point (20 atoms, 72 k-points): 11 s on 4 vCPUs (Intel Xeon).", "Our DFT code, HSE06 single point with band energies (20 atoms, 32 k-points, bands at 1 k-point): 34 s on 16 vCPUs (Intel Xeon).", "Our DFT code, r²SCAN single point with band energies (20 atoms, 108 k-points, bands at 4 k-points): 12 s on 4 vCPUs (Intel Xeon).", "Our DFT code, r²SCAN DFPT Γ-point phonons, permittivity and Born charges with their ground state (20 atoms, 72 k-points, further k-points of its own for the field's response): 28 s on 16 vCPUs (AMD EPYC).", "pydefect, finite-size charge corrections, 14 runs: 2 to 3 s each on 4 vCPUs, summing to 29 s.", "Its runs, timed or not, include those on the perfect crystal, and the semilocal search for the defect's structures."]}}